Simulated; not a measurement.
{"formula": "CsLi2(NH2)3", "space_group": "Cmcm", "property": "Bader charges", "method": {"name": "r²SCAN+rVV10, with Bader's analysis of the density", "program": "our DFT code", "known_error": "In our tests on over 100 crystals, our DFT code's and VASP's mean charges of an element differed by 0.01 e in the median, and by about 0.3 e at most, in perchlorates, where our DFT code's match a calculation with all the electrons."}, "notes": ["Sites are numbered by element in the order of the structure's list, and are given only where an element's atoms differ by 0.05 e or more.", "A Bader charge is not an oxidation state: in a salt it's usually smaller, and in an alloy it also counts how the atoms share the space.", "Our own script averages the atoms' charges, and gives any maximum of the density on a bond between two like atoms of a non-metal or metalloid to those atoms.", "The remaining notes are on the crystal's structure and ground state.", "The gap in r²SCAN+rVV10 is typically 20 to 30% too narrow, by our tests."], "caution": "The crystal's structure or ground state is in some doubt; see the notes after the results.", "structure": {"cell": {"a": 8.626, "b": 10.992, "c": 5.362}, "sites": [["Cs", "4c", 0, 0.2052, 0.25], ["Li", "8e", 0.3561, 0, 0], ["N", "4c", 0, 0.5966, 0.25], ["N", "8g", 0.2268, 0.9027, 0.25], ["H", "8g", 0.0913, 0.6559, 0.25], ["H", "8g", 0.1181, 0.9397, 0.25], ["H", "8g", 0.2026, 0.812, 0.25]], "relaxed_in": "r²SCAN+rVV10", "starting_structure": "a measured one from the Crystallography Open Database"}, "values": {"mean_charges_e": {"Cs": 0.83, "Li": 0.88, "N": -1.41, "H": 0.27}, "charges_of_unlike_sites_e": {"N1": -1.46, "N2": -1.39}, "mean_basin_volumes_Å3": {"Cs": 34.8, "Li": 3.2, "N": 19.5, "H": 4.6}}, "ground_state": {"method": "r²SCAN+rVV10", "program": "our DFT code", "energy_above_hull_meV_per_atom": 0, "magnetic_order": "none"}, "notes_on_the_results": {"notes": ["The remaining notes are on the crystal's structure and ground state.", "Learned potentials relaxed some other structures of this formula and put them higher, and DFT didn't calculate them, so one may still be lower."]}, "run_times": {"this_property": ["Our DFT code, r²SCAN+rVV10 single point with Bader charges (24 atoms, 180 k-points): 9 s on 16 vCPUs (AMD EPYC)."]}}